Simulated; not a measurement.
{"property": "adsorption energy", "adsorbate": "Hf(NMe2)4", "adsorbate_name": "tetrakis(dimethylamido)hafnium", "adsorbate_formula": "C8H24HfN4", "surface": "graphite(0001)", "series": ["Adsorption of Hf(NMe2)4 on layered materials, changing the material"], "definition": "The energy of the slab with one adsorbate, less those of the relaxed clean slab and the free adsorbate, so that a negative one means binding. It has no zero-point, thermal or spin–orbit term.", "method": "Plane-wave PAW DFT, with a dipole correction and Gaussian smearing of 0.2 eV, extrapolated to none. r²SCAN+rVV10 relaxed the slabs at a cutoff of 570 eV with a shifted 3×3 mesh. rev-vdW-DF2 and RPBE-D3 are self-consistent single points on those structures, at 510 eV. D3 is the dftd3 library's, with zero damping for RPBE. The free adsorbate is in a box, at Γ with 0.01 eV of smearing, relaxed from a conformer that the learned potential OrbMol chose. The DFT code's cutoffs are the middle of a smooth edge, and its single points have its search for lower electronic states. The slab's runs have no spin.", "slab": "The slab was cut from the bulk crystal, with 3 sheets. The lowest 2 are held. Its cell has 150 C, and one adsorbate on one side, which is 0.77 per nm².", "search": "The learned potential PET-MAD with D3 and another learned potential proposed poses from 240 starts and 48 further moves. DFT took a few steps in 10 trials, and went on to relax 3. The search was for the whole molecule, and didn't look for its reactions, whose products may lie much lower. Starts were put in contact, so a barrier may lie between the gas and a structure here.", "known_errors": "Against 9 measured energies of hydrocarbons, N₂ and CO on graphite or graphene, r²SCAN+rVV10 passed our check. It missed them by 0.01 eV on average (3% of their mean), and changes between like cases by 0.02 eV (7%). The other methods' errors in the energies were 6% in rev-vdW-DF2 and 6% in RPBE-D3. None of those adsorbates had Hf, so this case counts as unchecked. In 76 adsorptions of molecules on silicon and, less often, its oxide and nitride, mostly weak ones, the mean differences from our values corrected to CCSD(T) were 8% (0.05 eV) for r²SCAN+rVV10, 10% for rev-vdW-DF2, 12% for ωB97M-V, 15% for RPBE-D3 and 17% for HSE06-D3. In 70 random cases, two searches that were at least as thorough as this one differed by over 0.05 eV in five (by up to 1.2 eV, or about 50%), and in a sixth only one of them found a minimum with the molecule whole. So a lower structure is missed in a few per cent or more. In 25 cases, 1.3 to 2 times the area moved the energy by 0.02 eV on average (1%), and 0.19 at most. In 27 cases on nine crystalline faces, a slab half as thick again moved it by 0.01 eV on average (1%) and 0.08 at most, but on rutile TiO₂(110) the thickness moved it by up to 0.3 eV (12%).", "adsorption_energy_eV": {"r²SCAN+rVV10": -0.78, "rev-vdW-DF2": -0.7, "RPBE-D3": -0.75}, "agreement": "The 3 functionals agree on the sign. They span 0.08 eV, or 10% of r²SCAN+rVV10's value.", "log10_of_the_desorption_rate_per_s": {"about": "Only an estimate, which takes the binding energy for the barrier. Its prefactor of 1e16 per second is assumed, and could be off by two or three powers of ten. Each 0.1 eV of error in the energy is about another, and r²SCAN+rVV10 mostly binds too strongly, so the true rate is probably higher, and may lie outside the range. A reaction may come first.", "150 °C": {"r²SCAN+rVV10": 7, "range_over_the_functionals": [7, 8]}, "300 °C": {"r²SCAN+rVV10": 9, "range_over_the_functionals": [9, 10]}}, "in_r²SCAN+rVV10": {"geometry": {"about": "A bond here is a distance within 0.4 Å of the sum of two covalent radii, or 0.3 Å with H.", "binding": "No atom of it is within bonding distance of the surface, and it has no ordinary hydrogen bond.", "pair_that_comes_nearest_to_a_bond_ang": {"adsorbate H to surface C": 2.79}, "height_of_its_lowest_C_over_the_outermost_C_ang": 3.25, "its_most_changed_bonds_free_and_adsorbed_ang": {"Hf–N": [[2.034, 2.051], [2.034, 2.049], [2.034, 2.022], [2.035, 2.028]]}, "largest_move_in_the_slab_but_for_H_ang": {"C": 0.08}, "shortest_distance_to_its_periodic_images_ang": 4.87}, "parts_of_the_energy_eV": {"straining_the_slab": 0.0, "straining_the_adsorbate": 0.09, "between_its_periodic_images_without_the_slab": -0.01, "joining_the_two_in_those_shapes": -0.86}, "rVV10's_term_within_the_whole_eV": -0.65, "bader_charges_e": {"net_on_the_adsorbate's_atoms": 0.01}, "dipole_of_the_free_adsorbate_debye": 0.01, "work_function_clean_and_covered_eV": [4.29, 4.26], "other_relaxed_structures": [{"binding": "No atom of it is within bonding distance of the surface, and it has no ordinary hydrogen bond.", "energy_from_the_same_zero_eV": -0.7}], "structure": {"about": "In Å, from the slab's nearest atom, with z along the outward normal.", "cell_ang": [[12.274, 0.0, 0.0], [-6.137, 10.629, 0.0], [0.0, 0.0, 31.0]], "adsorbate": ["Hf -0.76 2.35 4.44", "C 0.58 -0.30 3.47", "N 0.68 1.13 3.65", "C 2.06 1.58 3.54", "H 1.03 -0.62 2.52", "H 1.11 -0.85 4.26", "H -0.46 -0.62 3.48", "H 2.70 1.09 4.29", "H 2.14 2.66 3.71", "H 2.49 1.36 2.56", "C -3.40 0.95 5.64", "N -2.53 1.38 4.58", "C -3.05 1.07 3.26", "H -3.56 -0.14 5.62", "H -2.97 1.21 6.61", "H -4.39 1.42 5.57", "H -2.35 1.42 2.48", "H -4.02 1.55 3.06", "H -3.17 -0.01 3.10", "C 0.71 1.81 7.09", "N -0.12 2.72 6.33", "C -0.40 3.94 7.07", "H 0.92 0.91 6.51", "H 0.23 1.50 8.02", "H 1.67 2.27 7.36", "H -1.01 4.62 6.48", "H -0.93 3.73 8.01", "H 0.53 4.46 7.34", "C 0.07 5.15 3.50", "N -1.03 4.22 3.64", "C -2.31 4.89 3.50", "H 1.03 4.64 3.58", "H 0.06 5.66 2.52", "H 0.04 5.93 4.27", "H -3.13 4.18 3.56", "H -2.46 5.65 4.29", "H -2.39 5.42 2.54"], "nearest_atoms_of_the_slab": ["C 0.00 0.00 0.00", "C -2.46 4.25 0.00", "C -1.23 2.13 0.00", "C -1.23 0.71 0.00", "C 0.00 -1.42 0.01", "C -1.23 4.96 0.00", "C 1.23 0.71 0.01", "C 1.23 4.96 0.01", "C -2.46 2.83 0.00", "C 1.23 6.38 0.01", "C -2.46 0.00 0.00", "C 0.00 4.25 0.01", "C 3.68 0.71 0.01", "C -3.68 4.96 0.01", "C 2.45 0.00 0.01", "C 0.00 7.09 0.01", "C -3.68 2.13 0.00", "C -3.68 0.71 0.00", "C 3.68 2.13 0.02", "C -1.23 6.38 0.01", "C 1.23 -2.13 0.01", "C 2.45 2.83 0.02", "C 1.23 2.13 0.01", "C 2.45 -1.42 0.01", "C -3.68 6.38 0.01", "C -2.46 7.09 0.01", "C -4.91 2.83 0.01", "C -2.46 -1.42 0.01"]}}, "orbital_levels_from_the_vacuum_eV": {"about": "An empty level within 1.2 eV of the vacuum is left out.", "r²SCAN+rVV10": {"free_adsorbate": {"highest_filled": -4.74}}}, "runs_below": "They are those on the slab with its adsorbate, and any that ran out of memory. The references' had like inputs, and are left out with their warnings. The first steps were stopped after six on purpose, which the DFT code can call a failure.", "run_times": ["run in the DFT code that needed more memory, 2 runs: 73 to 568 s each on 8 vCPUs (AMD EPYC).", "relaxations with a learned potential, and not DFT (187 atoms): 67 s on one shared H100.", "search for poses with the learned potential PET-MAD-S 1.6.0 and D3 (187 atoms): 2,243 s on 16 vCPUs (Intel Xeon).", "r²SCAN+rVV10 first steps from several poses in the DFT code, 3 runs (187 atoms): 807 to 3,106 s each on 8 vCPUs (AMD EPYC, Intel Xeon).", "r²SCAN+rVV10 relaxation, 3 runs (187 atoms): 249 to 2,612 s each on 8 vCPUs (Intel Xeon).", "r²SCAN+rVV10 single point (187 atoms): 534 s on 16 vCPUs (Intel Xeon).", "r²SCAN+rVV10 single point (187 atoms): 252 s on 8 vCPUs (AMD EPYC).", "rev-vdW-DF2 and RPBE single points (187 atoms): 531 s on 8 vCPUs (Intel Xeon)."]}